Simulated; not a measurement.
{"formula": "RbMnP", "space_group": "P4/nmm", "property": "electric field gradients and quadrupole couplings", "method": {"name": "r²SCAN+rVV10", "program": "dft", "known_error": "In our tests on 74 crystals, none a known magnet or with a U, 83 quadrupole couplings lay typically 10% from the measured ones, but small ones can be far off, and in four salts with nearly degenerate d orbitals Fe's Mössbauer splittings were mostly 1.6 to 3 times too large."}, "notes": ["The gradients are for atoms at rest. Vzz is the tensor's principal value of largest size. A coupling is the size of eQVzz/h, for the isotope's tabulated quadrupole moment Q (Stone, IAEA, INDC(NDS)-0833, 2021).", "The gradients are those of the magnetic state, whose order, uneven filling of the orbitals or slight distortion can give a site a gradient or an asymmetry that the structure's symmetry forbids. Where it makes a site's atoms differ, the largest is given. An NQR line leaves out the hyperfine field of that order, which would split it.", "The remaining notes are on the crystal's structure and ground state.", "Without a U, the gap in r²SCAN+rVV10 of a compound with moments on an open d shell can be several times too narrow.", "r²SCAN+rVV10 can choose the wrong magnetic order, or give one to a crystal that really has none."], "caution": "The crystal's structure or ground state is in some doubt; see the notes after the results.", "values": {"sites": {"Rb": {"Vzz_1e21_V_per_m2": 0.118, "asymmetry": 0.0, "isotope": "87Rb", "quadrupole_coupling_size_MHz": 0.38, "highest_NQR_line_MHz": 0.19}, "Mn": {"Vzz_1e21_V_per_m2": 2.99, "asymmetry": 0.0, "Vzz_axis": "along c", "isotope": "55Mn", "quadrupole_coupling_size_MHz": 23.9, "highest_NQR_line_MHz": 7.16}, "P": {"Vzz_1e21_V_per_m2": -0.084, "asymmetry": 0.0}}}, "structure": {"origin_choice": 2, "cell": {"a": 4.233, "c": 8.051}, "sites": [["Rb", "2c", 0.25, 0.25, 0.3554], ["Mn", "2a", 0.75, 0.25, 0], ["P", "2c", 0.25, 0.25, 0.8357]], "relaxed_in": "r²SCAN+rVV10", "starting_structure": "a calculated one from the Materials Project"}, "ground_state": {"method": "r²SCAN+rVV10", "program": "dft", "energy_above_hull_meV_per_atom": 0, "magnetic_order": "antiferromagnetic"}, "notes_on_the_results": {"notes": ["By Löwdin's projections, Mn's d orbitals hold 5.52 electrons, and dxy + dx²−y² − (dxz + dyz)/2 − dz² is +0.06, with z along the axis of Vzz. These counts move charge from anions to cations, so they compare only between sites with like neighbours, and to about 0.03 electron. A positive imbalance makes Vzz more positive, but uneven p orbitals, which aren't counted, often outweigh it.", "The remaining notes are on the crystal's structure and ground state.", "The crystal's relaxation moved far from the starting structure.", "The crystal's strongest bonds, judged by their lengths, formed layers before its relaxation, and now form a three-dimensional network."]}, "run_times": {"this_property": ["r²SCAN+rVV10 single point with electric field gradients (12 atoms, 243 k-points, spin-polarised): 16 s on 16 vCPUs (AMD EPYC).", "r²SCAN+rVV10 single point (12 atoms, 243 k-points, spin-polarised): 18 s on 16 vCPUs (AMD EPYC).", "Together these used 9.1 vCPU-minutes."]}}